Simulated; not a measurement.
{"formula": "GaBi", "space_group": "Cmcm", "property": "orbital make-up of the electronic states", "method": {"name": "r²SCAN+rVV10, with Löwdin's projections of the states", "program": "our DFT code", "known_error": "In our tests on 61 crystals, our DFT code and VASP agreed within 0.05 eV on a centre and 1 point on a share nine times in ten, but another choice of orbitals often changes a share by 10 to 60% of itself, and typically moves a centre by 0.1 eV, or by 0.3 for an early metal's d and 0.7 for a metal's p."}, "notes": ["Our DFT code projects the states on free atoms' orbitals, made orthogonal by Löwdin's method, and our own script averages over energy, so counts and shares are approximate.", "A shell's centre is the mean energy of the middle 80% of its filled states, over all its element's atoms, and its marks are the means around their 10% and 90% points. Its count includes its share of the bonds, so a formally empty shell has one too.", "Energies are from the Fermi level, and states are counted down to −17 eV. A shell may have gaps between its marks, so its centre is a mean and needn't be a level. Weight in a distant band can pull a mark far out, and the centre too.", "Densities of states are of both spins, and are converged to about 5%, except beside narrow peaks and in dips. Those at the Fermi level are averaged over about 0.1 eV, so beside a steep edge they take in its tail.", "The rest of the states lies in shells that aren't named, such as most elements' outer s, or in no orbital, as between the atoms.", "These states are calculated without spin–orbit coupling, which would split Bi 6p."], "caution": "The crystal's structure or ground state is in some doubt; see the notes after the results.", "structure": {"cell": {"a": 3.183, "b": 16.767, "c": 3.86}, "sites": [["Ga", "4c", 0, 0.2164, 0.25], ["Bi", "4c", 0, 0.9226, 0.25]], "relaxed_in": "r²SCAN+rVV10", "starting_structure": "a calculated one from the Alexandria database"}, "values": {"filled_shells": {"Ga 4s": {"electrons_per_atom": 1.3, "centre_eV": -5.61, "lower_mark_eV": -9.6, "upper_mark_eV": -1.4}, "Ga 4p": {"electrons_per_atom": 1.9, "centre_eV": -3.96, "lower_mark_eV": null, "upper_mark_eV": -0.6}, "Bi 6s": {"electrons_per_atom": 1.8, "centre_eV": -10.79, "lower_mark_eV": -12.7, "upper_mark_eV": -5.4}, "Bi 6p": {"electrons_per_atom": 3.0, "centre_eV": -2.76, "lower_mark_eV": -7.2, "upper_mark_eV": -0.6}}, "states_at_the_fermi_level_per_eV_per_atom": 0.45, "mean_states_per_eV_per_atom_in_ranges_from_the_fermi_level": {"−1.5 to 0 eV": 0.51, "−0.3 to 0 eV": 0.47, "0 to 0.3 eV": 0.44, "0 to 1.5 eV": 0.46}, "shares_at_the_fermi_level_percent": {"Bi 6p": 51, "Ga 4p": 32, "Ga 4s": 10, "Bi 6s": 4, "the rest": 2}, "states_at_the_fermi_level_per_eV_per_atom_of_its_element": {"Ga 4s": 0.091, "Ga 4p": 0.28, "Bi 6s": 0.039, "Bi 6p": 0.46}}, "ground_state": {"method": "r²SCAN+rVV10", "program": "our DFT code", "energy_above_hull_meV_per_atom": 135, "magnetic_order": "none"}, "notes_on_the_results": {"notes": ["Part of Ga 4p lies far down, among the s bands, which pull its lower mark down to −10.2 eV, so that isn't given as a value.", "Within 1.5 eV of the Fermi level the density of states, per eV and atom and averaged over about 0.1 eV, is highest (0.59) at the lower end of that range. Within 1.5 eV of the Fermi level it is lowest (0.44) at +0.15 eV.", "The remaining notes are on the crystal's structure and ground state.", "The crystal's relaxation began in space group P2_1/m with 4 atoms in the primitive cell, and ended within 0.03 Å of the higher symmetry of space group Cmcm.", "Started from a learned potential's guess instead, DFT relaxes the crystal into another form, with space group Cmcm and 26.03 Å³ per atom, which is 9 meV per atom lower.", "Another structure of this formula, one from the Materials Project in space group F-43m, lies 131 meV per atom below the crystal."]}, "run_times": {"this_property": ["Our DFT code, r²SCAN+rVV10 single point with density of states (4 atoms, 495 k-points, 2,856-point k-mesh for the density of states): 11 s on 16 vCPUs (Intel Xeon)."]}}